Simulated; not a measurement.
{"formula": "C21H12ClN3O", "space_group": "P-1", "property": "electric field gradients and quadrupole couplings", "method": {"name": "r²SCAN+rVV10", "program": "dft", "known_error": "In our tests on 74 crystals, 83 quadrupole couplings of various elements lay typically 10% from the measured ones, and within 25% four times in five, though small ones can be far off."}, "notes": ["The gradients are for atoms at rest. Vzz is the tensor's principal value of largest size. A coupling is the size of eQVzz/h, for the isotope's tabulated quadrupole moment Q (Stone, IAEA, INDC(NDS)-0833, 2021). A site's number counts its element's sites in the structure's order.", "Our tests had no ²H, and no ¹⁴N in a molecule. Where water or a CH₃, NH₃ or NH₄ group turns, a measured coupling is an average, and can be far smaller.", "The remaining notes are on the crystal's structure and ground state.", "In a crystal of molecules, the gap in r²SCAN+rVV10 was typically 35 to 45% narrower than by G₀W₀ in our tests."], "caution": "Some of these results are doubtful; see the notes after them.", "structure": {"cell": {"a": 8.727, "b": 10.27, "c": 11.01, "alpha": 99.61, "beta": 97.18, "gamma": 117.79}, "sites": [["C", "2i", 0.0104, 0.2932, 0.4887], ["C", "2i", 0.0127, 0.3606, 0.2866], ["C", "2i", 0.0672, 0.7415, 0.4098], ["C", "2i", 0.0722, 0.676, 0.6126], ["C", "2i", 0.1564, 0.2386, 0.8756], ["C", "2i", 0.1717, 0.3786, 0.9249], ["C", "2i", 0.1746, 0.2972, 0.4851], ["C", "2i", 0.2295, 0.7463, 0.41], ["C", "2i", 0.2339, 0.6802, 0.6099], ["C", "2i", 0.2714, 0.2311, 0.8017], ["C", "2i", 0.2927, 0.6841, 0.058], ["C", "2i", 0.3018, 0.5115, 0.9015], ["C", "2i", 0.2958, 0.825, 0.111], ["C", "2i", 0.2956, 0.8653, 0.2392], ["C", "2i", 0.2966, 0.9231, 0.0363], ["C", "2i", 0.2946, 0.9975, 0.2913], ["C", "2i", 0.2955, 0.0552, 0.0872], ["C", "2i", 0.2931, 0.0915, 0.2145], ["C", "2i", 0.3115, 0.7141, 0.5088], ["C", "2i", 0.4021, 0.3611, 0.7773], ["C", "2i", 0.4155, 0.5004, 0.8265], ["H", "2i", 0.0014, 0.7633, 0.3322], ["H", "2i", 0.0539, 0.136, 0.8926], ["H", "2i", 0.0812, 0.3844, 0.9814], ["H", "2i", 0.2666, 0.6043, 0.1174], ["H", "2i", 0.2982, 0.658, 0.6882], ["H", "2i", 0.2975, 0.8921, 0.9376], ["H", "2i", 0.2961, 0.0279, 0.3908], ["H", "2i", 0.2904, 0.1937, 0.2554], ["H", "2i", 0.2978, 0.1305, 0.0287], ["H", "2i", 0.4359, 0.7158, 0.5054], ["H", "2i", 0.4901, 0.3531, 0.7193], ["H", "2i", 0.5174, 0.6028, 0.8088], ["O", "2i", 0.3128, 0.7743, 0.3134], ["N", "2i", 0.0889, 0.392, 0.2077], ["N", "2i", 0.3075, 0.3004, 0.479], ["N", "2i", 0.319, 0.6541, 0.9471], ["Cl", "2i", 0.2467, 0.0543, 0.7347]], "relaxed_in": "r²SCAN+rVV10", "starting_structure": "a measured one from the Crystallography Open Database"}, "values": {"sites": {"C1": {"Vzz_1e21_V_per_m2": -1.84, "asymmetry": 0.34}, "C2": {"Vzz_1e21_V_per_m2": -3.43, "asymmetry": 0.04}, "C3": {"Vzz_1e21_V_per_m2": 2.41, "asymmetry": 0.35}, "C4": {"Vzz_1e21_V_per_m2": -1.59, "asymmetry": 0.02}, "C5": {"Vzz_1e21_V_per_m2": 2.59, "asymmetry": 0.26}, "C6": {"Vzz_1e21_V_per_m2": 2.74, "asymmetry": 0.1}, "C7": {"Vzz_1e21_V_per_m2": -3.45, "asymmetry": 0.03}, "C8": {"Vzz_1e21_V_per_m2": -3.76, "asymmetry": 0.15}, "C9": {"Vzz_1e21_V_per_m2": 3.32, "asymmetry": 0.27}, "C10": {"Vzz_1e21_V_per_m2": -3.46, "asymmetry": 0.88}, "C11": {"Vzz_1e21_V_per_m2": 3.65, "asymmetry": 0.23}, "C12": {"Vzz_1e21_V_per_m2": -2.46, "asymmetry": 0.87}, "C13": {"Vzz_1e21_V_per_m2": 2.06, "asymmetry": 0.34}, "C14": {"Vzz_1e21_V_per_m2": -3.81, "asymmetry": 0.63}, "C15": {"Vzz_1e21_V_per_m2": 3.4, "asymmetry": 0.19}, "C16": {"Vzz_1e21_V_per_m2": 2.23, "asymmetry": 0.27}, "C17": {"Vzz_1e21_V_per_m2": 2.96, "asymmetry": 0.05}, "C18": {"Vzz_1e21_V_per_m2": 3.26, "asymmetry": 0.11}, "C19": {"Vzz_1e21_V_per_m2": 2.96, "asymmetry": 0.29}, "C20": {"Vzz_1e21_V_per_m2": 2.68, "asymmetry": 0.26}, "C21": {"Vzz_1e21_V_per_m2": 2.65, "asymmetry": 0.12}, "H1": {"Vzz_1e21_V_per_m2": 2.8, "asymmetry": 0.08, "isotope": "2H", "quadrupole_coupling_size_MHz": 0.193, "highest_NQR_line_MHz": 0.149}, "H2": {"Vzz_1e21_V_per_m2": 2.85, "asymmetry": 0.06, "isotope": "2H", "quadrupole_coupling_size_MHz": 0.197, "highest_NQR_line_MHz": 0.151}, "H3": {"Vzz_1e21_V_per_m2": 2.86, "asymmetry": 0.08, "isotope": "2H", "quadrupole_coupling_size_MHz": 0.198, "highest_NQR_line_MHz": 0.152}, "H4": {"Vzz_1e21_V_per_m2": 2.57, "asymmetry": 0.06, "isotope": "2H", "quadrupole_coupling_size_MHz": 0.177, "highest_NQR_line_MHz": 0.136}, "H5": {"Vzz_1e21_V_per_m2": 2.8, "asymmetry": 0.06, "isotope": "2H", "quadrupole_coupling_size_MHz": 0.193, "highest_NQR_line_MHz": 0.148}, "H6": {"Vzz_1e21_V_per_m2": 2.87, "asymmetry": 0.04, "isotope": "2H", "quadrupole_coupling_size_MHz": 0.198, "highest_NQR_line_MHz": 0.151}, "H7": {"Vzz_1e21_V_per_m2": 2.86, "asymmetry": 0.07, "isotope": "2H", "quadrupole_coupling_size_MHz": 0.198, "highest_NQR_line_MHz": 0.152}, "H8": {"Vzz_1e21_V_per_m2": 2.86, "asymmetry": 0.05, "isotope": "2H", "quadrupole_coupling_size_MHz": 0.197, "highest_NQR_line_MHz": 0.15}, "H9": {"Vzz_1e21_V_per_m2": 2.9, "asymmetry": 0.07, "isotope": "2H", "quadrupole_coupling_size_MHz": 0.2, "highest_NQR_line_MHz": 0.153}, "H10": {"Vzz_1e21_V_per_m2": 2.7, "asymmetry": 0.06, "isotope": "2H", "quadrupole_coupling_size_MHz": 0.187, "highest_NQR_line_MHz": 0.143}, "H11": {"Vzz_1e21_V_per_m2": 2.88, "asymmetry": 0.06, "isotope": "2H", "quadrupole_coupling_size_MHz": 0.199, "highest_NQR_line_MHz": 0.152}, "H12": {"Vzz_1e21_V_per_m2": 2.91, "asymmetry": 0.05, "isotope": "2H", "quadrupole_coupling_size_MHz": 0.201, "highest_NQR_line_MHz": 0.154}, "O": {"Vzz_1e21_V_per_m2": 17.7, "asymmetry": 0.56, "isotope": "17O", "quadrupole_coupling_size_MHz": 10.9, "highest_NQR_line_MHz": 3.11}, "N1": {"Vzz_1e21_V_per_m2": -8.27, "asymmetry": 0.15, "isotope": "14N", "quadrupole_coupling_size_MHz": 4.09, "highest_NQR_line_MHz": 3.22}, "N2": {"Vzz_1e21_V_per_m2": -8.21, "asymmetry": 0.07, "isotope": "14N", "quadrupole_coupling_size_MHz": 4.06, "highest_NQR_line_MHz": 3.12}, "N3": {"Vzz_1e21_V_per_m2": -9.05, "asymmetry": 0.19, "isotope": "14N", "quadrupole_coupling_size_MHz": 4.47, "highest_NQR_line_MHz": 3.56}, "Cl": {"Vzz_1e21_V_per_m2": 34.5, "asymmetry": 0.12, "Vzz_axis": "towards a neighbouring C", "isotope": "35Cl", "quadrupole_coupling_size_MHz": 68.2, "highest_NQR_line_MHz": 34.2}}}, "ground_state": {"method": "r²SCAN+rVV10", "program": "dft", "energy_above_hull_meV_per_atom": 326, "magnetic_order": "none"}, "notes_on_the_results": {"notes": ["By Löwdin's projections, Cl's p orbital along the axis of Vzz holds 1.29 electrons, and the two across it 1.94 each on average. These counts move charge from anions to cations, so they compare only between sites with like neighbours, and to about 0.03 electron. In our tests such counts followed large changes of a gradient, but not always those of about 10%.", "Where the asymmetry is near 1, Vzz's sign and axis say little.", "The remaining notes are on the crystal's structure and ground state.", "Its volume ends 6% smaller than in the measured structure from which it began. The calculation leaves out thermal and zero-point expansion."]}, "run_times": {"this_property": ["r²SCAN+rVV10 single point with electric field gradients (76 atoms, 60 k-points): 86 s on 16 vCPUs (Intel Xeon).", "r²SCAN+rVV10 single point (76 atoms, 60 k-points): 89 s on 16 vCPUs (Intel Xeon).", "Together these used 47 vCPU-minutes."]}}